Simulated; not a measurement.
{"formula": "C7H14ClN10NdO6", "space_group": "P-1", "property": "point defect", "of": {"defect": "S on O's site", "site": ["O", "2i", 0.1629, 0.0695, 0.69]}, "method": {"name": "r²SCAN+rVV10 supercell at one k-point, searched from several starting structures in PBEsol, corrected for its size, and set against HSE06's band edges", "program": "VASP 6.6.1, with our DFT code for the band edges and the permittivity, and pydefect 0.10.1 for the correction"}, "notes": ["An electron that might trap itself beside it wasn't sought. Only the nearest neighbours are listed, so longer bonds may be left out.", "The remaining notes are on the crystal's structure and ground state.", "Nd is calculated as trivalent, with its 4f electrons held in the core, so their moment and levels are left out. Its PAW file is pslibrary's, regenerated with an added f projector that was set by agreement with VASP.", "The gap in r²SCAN+rVV10 is usually too narrow, but the 4f levels that are left out, above all Pr's and Tb's, can really lie inside a wide gap, and make the real one narrower still."], "caution": "Some of these results are doubtful; see the notes after them.", "values": {"stable_charges": null, "transition_levels": null, "formation_energy_with_fermi_level_at_valence_band_top_eV": null, "formation_energy_with_fermi_level_in_mid_gap_eV": null}, "structure": {"cell": {"a": 8.862, "b": 10.005, "c": 9.76, "alpha": 65.53, "beta": 71.71, "gamma": 85.7}, "sites": [["Nd", "2i", 0.1107, 0.0616, 0.1723], ["C", "2i", 0.0838, 0.7952, 0.5473], ["C", "2i", 0.1251, 0.7755, 0.0349], ["C", "2i", 0.1676, 0.6658, 0.6383], ["C", "2i", 0.2425, 0.6685, 0.0993], ["C", "2i", 0.2985, 0.0325, 0.588], ["C", "2i", 0.3255, 0.5613, 0.4443], ["C", "2i", 0.373, 0.5511, 0.9092], ["O", "2i", -0.0128, 0.8549, 0.626], ["O", "2i", 0.0762, 0.7643, 0.9325], ["O", "2i", 0.0851, 0.8703, 0.0907], ["O", "2i", 0.1222, 0.8346, 0.4005], ["O", "2i", 0.1629, 0.0695, 0.69], ["O", "2i", 0.2748, 0.1346, 0.8924], ["N", "2i", 0.1149, 0.4321, 0.6356], ["N", "2i", 0.19, 0.4206, 0.1313], ["N", "2i", 0.1807, 0.3612, 0.551], ["N", "2i", 0.2052, 0.559, 0.5712], ["N", "2i", 0.2401, 0.3437, 0.0503], ["N", "2i", 0.2726, 0.5523, 0.0453], ["N", "2i", 0.3107, 0.4358, 0.4312], ["N", "2i", 0.3542, 0.4189, 0.9115], ["N", "2i", 0.4419, 0.6683, 0.3542], ["N", "2i", 0.4697, 0.6647, 0.7911], ["H", "2i", 0.0942, 0.6103, 0.7609], ["H", "2i", 0.1506, 0.1773, 0.6327], ["H", "2i", 0.1925, 0.6179, 0.2276], ["H", "2i", 0.2238, 0.1088, 0.8299], ["H", "2i", 0.279, 0.7089, 0.6357], ["H", "2i", 0.2736, 0.0405, 0.4823], ["H", "2i", 0.3547, 0.7294, 0.0674], ["H", "2i", 0.3249, 0.9206, 0.6548], ["H", "2i", 0.3723, 0.0816, 0.8862], ["H", "2i", 0.4013, 0.1066, 0.5539], ["H", "2i", 0.4117, 0.7731, 0.3341], ["H", "2i", 0.4435, 0.3618, 0.2907], ["H", "2i", 0.4978, 0.7485, 0.8139], ["H", "2i", 0.4773, 0.3448, 0.7399], ["Cl", "2i", 0.4305, 0.043, 0.177]], "relaxed_in": "r²SCAN+rVV10", "starting_structure": "a measured one from the Crystallography Open Database"}, "ground_state": {"method": "r²SCAN+rVV10", "program": "our DFT code", "energy_above_hull_meV_per_atom": 209, "magnetic_order_without_4f_moments": "none"}, "notes_on_the_results": {"notes": ["Charges from +2 to −2 were calculated, in a supercell of 78 atoms whose images lie 8.9 Å apart. There, at one mean-value k-point, away from Γ, VASP relaxed 18 defect structures with PBEsol, and then, with r²SCAN+rVV10, the best at each charge that the defect held. A relaxation stops, often at its first step in the second functional, once it is predicted to gain under 4 meV more in the first or 8 meV in the second, and that gain is counted. One that runs out of steps may have up to 50 meV left. The size correction (after Kumagai and Oba) uses a static permittivity of 4.1 to 5.4 by axis. Of three sites it is on the one that is lowest at a charge of 0, by 0.57 and 0.72 eV in PBEsol. Its other charges were started only there, and on another site its levels may differ. Of the six sites that O has, only three were calculated.", "The band edges are HSE06's, by our DFT code, 5.3 eV apart. Aligned by the mean electrostatic potential, HSE06's valence-band top lies 0.54 eV below r²SCAN+rVV10's, and its conduction-band bottom 0.55 eV above r²SCAN+rVV10's, whose gap is 4.24 eV with the supercell's settings. The 4f electrons of Nd are held in the core, so any band edge, level or trapping that they would bring is left out. Unless it is said below, a deep level stays put while those edges move, so its depth changes by that edge's shift.", "The defect's levels aren't settled, since at a charge of +2 the whole cell rearranged. Started from the same rearrangement, the perfect supercell gains nothing that matters in PBEsol, so the rearrangement is the defect's own, and reaches too far for this cell.", "The study goes on without counting those runs of the defect, so none of the numbers below is settled. That leaves no calculated state at a charge of +2, though one there may be stable. It may lie far lower, so any formation energy below may be far too high, and any charge beyond those that were calculated is a guess. As the Fermi level rises through the gap, the defect's charge goes from +1 to 0, then −1. (+1/0) lies 0.64 eV above the valence-band top and 4.69 eV below the conduction-band bottom. (0/−1) lies 4.40 eV above the valence-band top and 0.93 eV below the conduction-band bottom.", "At a charge of 0, it has 1 H at 1.38 Å, where O had 1 H at 1.01 Å, and lies 0.3 Å off the site. At a charge of −1, with one unpaired electron and 65% of the atoms' spin on two N, it has 1 C at 1.79 Å and 2 H at 1.91 to 2.01 Å, where O had 2 H at 1.01 to 1.80 Å and 1 C at 1.43 Å, and one H atom has moved 1.0 Å away from the defect's site. At a charge of +1, with one unpaired electron and 78% of the atoms' spin on one S, it has 1 C at 1.76 Å, where O had 1 H at 1.01 Å and 1 C at 1.43 Å (of which 1 H is now 2.42 Å away), and lies 0.7 Å off the site, and 2 H atoms have moved 1.1 to 1.5 Å away from the defect's site.", "Formation energy, not settled: 0.65 eV with the Fermi level in mid-gap (0.01 eV at the valence-band top and −0.29 eV at the conduction-band bottom), with chemical potentials, counted from the elements at 0 K, of −0.03 eV for S and −2.29 eV for O, in equilibrium with elemental C, solid C₃H₆N₆, solid NH₄CH₂O₂N from the Materials Project and solid (NH₄)₂SO₄ from the Materials Project. By these energies the crystal can't form from Cl₂, H₂, N₂ and O₂ at 1000 K and 1 bar (−1.20 eV for Cl, −0.71 eV for H, −1.03 eV for N and −1.10 eV for O), so, of the growths that its competing phases allow, the one that needs the least of those gases is taken, whether or not it is the best. Where the energy is below zero, the defect would form until it had moved the Fermi level. The competing phases have Nd only as trivalent, so a real phase with another valence could raise the defect's least cost. These energies put the crystal 204 meV per atom above its competing phases of other formulas, so it is taken as level with them, which narrows the chemical potentials' range or fixes them.", "At a charge of −1 the defect can capture a hole from the valence-band top, which frees 4.40 eV. Its luminescence isn't settled, since its levels aren't, so these numbers are only for information. The atoms then move, by 2.3 amu^½ Å in mass-weighted distance, and give 1.31 eV to phonons, so the emission peaks at 3.09 eV. Of that relaxation, 0.25 eV is the correction for the cell's size, mostly for the ions' polarisation beyond it. The motion and its forces are only those within the cell. By the forces that set off that motion, the phonons' mean energy is 131 meV, and so the Huang–Rhys factor is 10. That makes the band 0.97 eV wide at half its height in the cold, and 0.98 eV at 300 K. The two states' parabolas cross 1.8 eV up, which is the classical barrier to capture without light. Any error in HSE06's gap passes into these energies.", "At a charge of +2 at least one starting structure didn't settle, or rearranged the whole cell, and is left out. Not every starting structure settled in the search for a distortion that traps a hole at a charge of 0, so a lower state at a charge of +1 may have been missed.", "These further numbers aren't settled. A state at a charge of +2 isn't counted, since the whole cell rearranged. If it is counted, then by r²SCAN+rVV10's own states, at +2, +1, 0, −1 and −2, the uncounted state at a charge of +2 misses being stable by 0.15 eV. At a charge of +1 the search for a trapped hole found one that is bound by 1.34 eV, but without the hole that structure didn't settle. The distortion that traps the hole costs 1.24 eV, so that its light would peak at 2.76 eV."], "on_the_method": {"known_error": "This sort of defect wasn't checked systematically, but donors' levels deeper than 0.1 eV were 0.4 eV from measured ones on average, and anion vacancies' 0.6 eV; formation energies were 0.5 eV off for Schottky and Frenkel pairs, nearly all in halides, and a like calculation of neutral oxygen vacancies was 0.8 eV off."}}, "run_times": {"this_property": ["Our DFT code, r²SCAN single point, 2 runs (78 atoms): 15 s (18 k-points) and 33 s (60 k-points) on 16 vCPUs (AMD EPYC).", "Our DFT code, r²SCAN single point with band energies, 3 runs (78 atoms): from 20 s (36 k-points, bands at 4 k-points) to 37 s (18 k-points, bands at 53 k-points) on 16 vCPUs (AMD EPYC), summing to 87 s.", "Our DFT code, HSE06 single point with band energies (78 atoms, 8 k-points, bands at 3 k-points): 4.0 min on 32 vCPUs (AMD EPYC).", "Our DFT code, r²SCAN DFPT Γ-point phonons, permittivity and Born charges with their ground state (78 atoms, 18 k-points): 2.8 h on 16 vCPUs (AMD EPYC).", "pydefect, finite-size charge corrections, 37 runs: 2 to 8 s each on 4 vCPUs, summing to 2.7 min.", "Its runs, timed or not, include those on the perfect crystal, and any on an element, but not those behind its hull of competing phases."]}}